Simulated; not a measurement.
{"formula": "Fe5Al3", "space_group": "Im-3m", "property": "orbital make-up of the electronic states", "method": {"name": "r²SCAN, with Löwdin's projections of the states", "program": "our DFT code", "known_error": "In our tests on 61 crystals, our DFT code and VASP agreed within 0.05 eV on a centre and 1 point on a share nine times in ten, but another choice of orbitals often changes a share by 10 to 60% of itself, and typically moves a centre by 0.1 eV, or by 0.3 for an early metal's d and 0.7 for a metal's p."}, "notes": ["Our DFT code projects the states on free atoms' orbitals, made orthogonal by Löwdin's method, and our own script averages over energy, so counts and shares are approximate.", "A shell's centre is the mean energy of the middle 80% of its filled states, over all its element's atoms, and its marks are the means around their 10% and 90% points. Its count includes its share of the bonds, so a formally empty shell has one too.", "Energies are from the Fermi level, and states are counted down to −12 eV, or −17 for Al 3p. A shell may have gaps between its marks, so its centre is a mean and needn't be a level. Weight in a distant band can pull a mark far out, and the centre too.", "Densities of states are of both spins, and are converged to about 5%, except beside narrow peaks and in dips. Those at the Fermi level are averaged over about 0.1 eV, so beside a steep edge they take in its tail.", "The rest of the states lies in shells that aren't named, such as most elements' outer s, or in no orbital, as between the atoms. Most metals' empty p shells aren't projected on, so their neighbours' counts and shares take in part of that weight.", "The remaining notes are on the crystal's structure and ground state.", "r²SCAN puts the magnetic metals Cr, Fe and Co too low in energy beside many of their compounds, so one that has been made can seem unstable, most of all where that element is among its competing phases.", "r²SCAN can give a metal moments that are too large, or that the real one lacks, and can choose the wrong order."], "caution": "The crystal's structure or ground state is in some doubt; see the notes after the results.", "structure": {"cell": {"a": 5.845}, "sites": [["Fe", "2a", 0, 0, 0], ["Fe", "8c", 0.25, 0.25, 0.25], ["Al", "6b", 0, 0.5, 0.5]], "relaxed_in": "r²SCAN", "starting_structure": "a calculated one from the Alexandria database"}, "values": {"filled_shells": {"Fe 3d": {"electrons_per_atom": 6.8, "centre_eV": -2.69, "lower_mark_eV": -4.6, "upper_mark_eV": -0.8}, "Al 3p": {"electrons_per_atom": 2.6, "centre_eV": -4.07, "lower_mark_eV": -7.7, "upper_mark_eV": -1.1}}, "states_at_the_fermi_level_per_eV_per_atom": 0.78, "mean_states_per_eV_per_atom_in_ranges_from_the_fermi_level": {"−1.5 to 0 eV": 0.75, "−0.3 to 0 eV": 0.57, "0 to 0.3 eV": 0.97, "0 to 1.5 eV": 0.59}, "shares_at_the_fermi_level_percent": {"Fe 3d": 79, "Al 3p": 12, "the rest": 9}, "states_at_the_fermi_level_per_eV_per_atom_of_its_element": {"Fe 3d": 0.99, "Al 3p": 0.26}}, "ground_state": {"method": "r²SCAN", "program": "our DFT code", "energy_above_hull_meV_per_atom": 101, "magnetic_order": "ferromagnetic"}, "notes_on_the_results": {"notes": ["Within 1.5 eV of the Fermi level the density of states, per eV and atom and averaged over about 0.1 eV, is highest (1.19) at the lower end of that range. Within 1.5 eV of the Fermi level it is lowest (0.11) at +1.30 eV.", "The remaining notes are on the crystal's structure and ground state.", "Another structure of this formula, one built by analogy with a form of Ni₅Al₃, in space group Cmmm, lies 52 meV per atom below the crystal."]}, "run_times": {"this_property": ["Our DFT code, r²SCAN single point with density of states (8 atoms, 9×9×9 k-mesh, 16×16×16 k-mesh for the density of states, spin-polarised): 10 s on 16 vCPUs (AMD EPYC)."]}}